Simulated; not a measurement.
{"formula": "Pr2SiO4(CN2)", "space_group": "P-1", "property": "surface energy and band edges", "of": {"face": "(1 0 0)", "termination": "N, with Pr at 0.40 Å beneath it as cut"}, "method": {"name": "r²SCAN on a slab, with HSE06 for the band edges that are marked so", "program": "our DFT code", "known_error": "In our tests on ten faces, ionisation energies were on average 0.4 eV off in HSE06 and 0.8 in r²SCAN, and up to 1.1 and 1.7 too low (MgO), and seven faces' affinities 0.3 and 0.4 eV off on average, and up to 0.9 and 1.2; the surface energy is untested."}, "notes": ["The band edges are the crystal's own, and leave out the face's states in the gap.", "The cut isn't flat, but goes round some atoms.", "The band edges leave out the 4f levels of Pr, which may really lie in the gap and set the ionisation energy or the affinity.", "The slab is bare and stoichiometric. A learned potential (PET-OMat) chose its cut and starting positions, from which r²SCAN relaxed it, with its middle held. A reconstruction may have been missed.", "The remaining notes are on the crystal's structure and ground state.", "Pr is calculated as trivalent, with its 4f electrons held in the core, so their moment and levels are left out. Its PAW file is pslibrary's, regenerated with an added f projector that was set by agreement with VASP.", "Pr's filled 4f level can really lie above the anions' bands, and narrow the gap greatly.", "The gap in r²SCAN is usually too narrow, unless a real 4f level lies inside it."], "caution": "Some of these results are doubtful; see the notes after them.", "structure": {"cell": {"a": 6.485, "b": 6.746, "c": 6.784, "alpha": 86.23, "beta": 72.9, "gamma": 74.18}, "sites": [["Pr", "2i", 0.0455, 0.1786, 0.2149], ["Pr", "2i", 0.4362, 0.2637, 0.6696], ["Si", "2i", 0.457, 0.7988, 0.8126], ["C", "2i", 0.0637, 0.6786, 0.3052], ["O", "2i", 0.2252, 0.9836, 0.8852], ["O", "2i", 0.3632, 0.1111, 0.372], ["O", "2i", 0.3866, 0.6333, 0.697], ["O", "2i", 0.4116, 0.2728, 0.0182], ["N", "2i", 0.0217, 0.4334, 0.76], ["N", "2i", 0.1407, 0.7979, 0.3735]], "relaxed_in": "r²SCAN", "starting_structure": "a calculated one from the Materials Project", "slab": {"atoms": 60, "thickness_A": 17.9, "surface_cell": {"a": 6.75, "b": 6.78, "gamma": 86.2}}}, "values": {"surface_energy_J_per_m2": 1.0, "ionisation_energy_eV": 5.3, "electron_affinity_eV": 1.03, "ionisation_energy_hse06_eV": 5.81, "electron_affinity_hse06_eV": 0.7, "gap_at_face_eV": 3.36, "filled_surface_states_above_valence_top_eV": 0.64, "empty_surface_states_below_conduction_bottom_eV": 0.26, "tensile_surface_stress_averaged_over_directions_N_per_m": 0.3, "outer_atoms_move_out_from_slab_middle_A": {"N": -0.01}}, "ground_state": {"method": "r²SCAN", "program": "our DFT code", "energy_above_hull_meV_per_atom": 0, "magnetic_order_without_4f_moments": "none"}, "notes_on_the_results": {"notes": ["The lowest of the face's empty states lies only 1.30 eV under the vacuum level, and so may reach well outside the face.", "The cut breaks 8.8 Pr–N (2.52 to 2.69 Å) and 8.8 Pr–O (2.57 to 2.64 Å) bonds per nm², besides 2.2 Pr–N (3.46 Å) contacts, for the two new faces together."]}, "run_times": {"this_property": ["The learned potential PET-OMat, first guess at the structure, which DFT may not use (20 atoms): 12 s on 4 vCPUs (AMD EPYC).", "The learned potential PET-OMat, screening and relaxations of candidate slabs, 3 runs (at most 128 atoms): from 2.5 min (1 face) to 14 min (12 faces) on 16 vCPUs (AMD EPYC), summing to 20 min.", "Our DFT code, r²SCAN relaxation in a fixed cell, 6 runs (9 k-points, cell with vacuum): from 20 s (40 atoms, 7 steps) to 40 s (60 atoms, 7 steps) on 16 vCPUs (AMD EPYC), summing to 3.0 min.", "Our DFT code, r²SCAN single point, 6 runs (cell with vacuum): from 14 s to 22 s (both of those: 60 atoms, 12 k-points) on 16 vCPUs, summing to 1.8 min.", "Our DFT code, r²SCAN single point, 6 runs: from 16 s (20 atoms, 45 k-points) to 27 s (40 atoms, 4 k-points, cell with vacuum) on 4 vCPUs (AMD EPYC), summing to 2.1 min.", "Our DFT code, r²SCAN single point with band energies, 3 runs (60 atoms, bands at 20 k-points, cell with vacuum): from 40 s (12 k-points) to 46 s (9 k-points) on 16 vCPUs (AMD EPYC), summing to 2.1 min.", "Our DFT code, r²SCAN single point with band energies, 2 runs (20 atoms, bands at 1 k-point): 9 s (3×3×3 k-mesh) and 12 s (36 k-points) on 4 vCPUs (AMD EPYC).", "Our DFT code, HSE06 single point with band energies (20 atoms, 3×3×3 k-mesh, bands at 3 k-points): 2.0 min on 16 vCPUs (AMD EPYC).", "Our DFT code, HSE06 single point, 3 runs (40 atoms, 4 k-points, cell with vacuum): 5.5 to 9.0 min each on 16 vCPUs (AMD EPYC), summing to 20 min.", "Together these used 13 vCPU-hours.", "These runs were for 3 cuts of its faces together."]}}